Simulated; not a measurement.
{"series": "Ions by the loss of Me from SnMeₙBr, in the gas", "what_changes": "the number of Me ligands, n", "about": "These values are gathered from the members' own records, and the series may have further members that aren't given here. A pair of members is compared in the methods that have both. The methods disagree on it if two put it in opposite orders, each by more than any stated margin, and it's otherwise too close to tell if one is within that margin. Signs are counted likewise. A percentage is null where the mean size is within the margin. Agreement between methods doesn't show that they're right.", "quantities": [{"quantity": "the threshold at 0 K of dissociative attachment, with the electron on what is lost, in eV", "methods_and_checks": ["A threshold is the least energy that an electron has to bring for the parts at rest, with no barrier or resonance calculated, and a negative one means that the step gives out energy. Single points in PySCF, in a triple-zeta basis with diffuse functions (quadruple zeta for CCSD(T)), on ωB97X-D3(BJ) structures, with a shared spin–orbit shift and, unless the value is vertical, zero-point energy. A member may never have been made. Each ion has the lowest form that any start reached. Other isomers weren't searched for, and may lie lower. Thresholds of attachment aren't checked against measurements."], "members": [{"member": "e⁻ + SnMeBr → SnBr + CH3⁻", "ωB97M-V": 2.29, "PBE0-D3(BJ)": 2.36, "r²SCAN-D4": 2.27, "B2GP-PLYP-D3(BJ)": 2.34, "CCSD(T)": 2.29}, {"member": "e⁻ + SnMe2Br → SnMeBr + CH3⁻", "ωB97M-V": 1.33, "PBE0-D3(BJ)": 1.47, "r²SCAN-D4": 1.45, "B2GP-PLYP-D3(BJ)": 1.33, "CCSD(T)": 1.28}, {"member": "e⁻ + SnMe3Br → SnMe2Br + CH3⁻", "ωB97M-V": 2.88, "PBE0-D3(BJ)": 2.9, "r²SCAN-D4": 2.75, "B2GP-PLYP-D3(BJ)": 2.9, "CCSD(T)": 2.91}], "agreement": {"margin": 0.05, "all methods": {"on_each_member's_sign": {"agree": 3, "disagree": 0}, "on_each_pair's_order": {"agree": 3, "disagree": 0}}, "PBE0-D3(BJ) against ωB97M-V": {"on_each_member's_sign": {"agree": 3, "disagree": 0}, "on_each_pair's_order": {"agree": 3, "disagree": 0}, "mean_difference": 0.0767, "mean_absolute_difference_as_percent_of_the_mean_size": 3.5, "mean_absolute_difference_in_changes_between_members_as_percent_of_their_mean_size": 7.7}, "r²SCAN-D4 against ωB97M-V": {"on_each_member's_sign": {"agree": 3, "disagree": 0}, "on_each_pair's_order": {"agree": 3, "disagree": 0}, "mean_difference": -0.01, "mean_absolute_difference_as_percent_of_the_mean_size": 4.2, "mean_absolute_difference_in_changes_between_members_as_percent_of_their_mean_size": 16.1}, "B2GP-PLYP-D3(BJ) against ωB97M-V": {"on_each_member's_sign": {"agree": 3, "disagree": 0}, "on_each_pair's_order": {"agree": 3, "disagree": 0}, "mean_difference": 0.0233, "mean_absolute_difference_as_percent_of_the_mean_size": 1.1, "mean_absolute_difference_in_changes_between_members_as_percent_of_their_mean_size": 3.2}, "CCSD(T) against ωB97M-V": {"on_each_member's_sign": {"agree": 3, "disagree": 0}, "on_each_pair's_order": {"agree": 3, "disagree": 0}, "mean_difference": -0.00667, "mean_absolute_difference_as_percent_of_the_mean_size": 1.2, "mean_absolute_difference_in_changes_between_members_as_percent_of_their_mean_size": 5.2}}}, {"quantity": "the threshold at 0 K of dissociative ionisation, in eV", "methods_and_checks": ["A threshold is the least energy that an electron has to bring for the parts at rest, with no barrier or resonance calculated, and a negative one means that the step gives out energy. Single points in PySCF, in a triple-zeta basis with diffuse functions (quadruple zeta for CCSD(T)), on ωB97X-D3(BJ) structures, with a shared spin–orbit shift and, unless the value is vertical, zero-point energy. A member may never have been made. Each ion has the lowest form that any start reached. Other isomers weren't searched for, and may lie lower. The check that follows covers only the members that are marked as within it. On 16 measured thresholds of dissociative ionisation (of halomethanes, three hydrides and three carbonyls), ωB97M-V is off by a mean of 0.25 eV (2.1%), which passes the limit of 3% that was set beforehand, as do its trends."], "members": [{"member": "e⁻ + SnMeBr → SnBr⁺ + CH3 + 2 e⁻", "ωB97M-V": 9.44, "PBE0-D3(BJ)": 9.4, "r²SCAN-D4": 9.31, "B2GP-PLYP-D3(BJ)": 9.34, "CCSD(T)": 9.44}, {"member": "e⁻ + SnMe2Br → SnMeBr⁺ + CH3 + 2 e⁻", "ωB97M-V": 9.83, "PBE0-D3(BJ)": 9.72, "r²SCAN-D4": 9.59, "B2GP-PLYP-D3(BJ)": 9.69, "CCSD(T)": 9.83}, {"member": "e⁻ + SnMe3Br → SnMe2Br⁺ + CH3 + 2 e⁻", "ωB97M-V": 9.84, "PBE0-D3(BJ)": 9.72, "r²SCAN-D4": 9.6, "B2GP-PLYP-D3(BJ)": 9.73, "CCSD(T)": 9.88}], "agreement": {"margin": 0.05, "all methods": {"on_each_member's_sign": {"agree": 3, "disagree": 0}, "on_each_pair's_order": {"agree": 2, "disagree": 0, "too_close_to_tell": 1}}, "PBE0-D3(BJ) against ωB97M-V": {"on_each_member's_sign": {"agree": 3, "disagree": 0}, "on_each_pair's_order": {"agree": 2, "disagree": 0, "too_close_to_tell": 1}, "mean_difference": -0.09, "mean_absolute_difference_as_percent_of_the_mean_size": 0.9, "mean_absolute_difference_in_changes_between_members_as_percent_of_their_mean_size": 20.0}, "r²SCAN-D4 against ωB97M-V": {"on_each_member's_sign": {"agree": 3, "disagree": 0}, "on_each_pair's_order": {"agree": 2, "disagree": 0, "too_close_to_tell": 1}, "mean_difference": -0.203, "mean_absolute_difference_as_percent_of_the_mean_size": 2.1, "mean_absolute_difference_in_changes_between_members_as_percent_of_their_mean_size": 27.5}, "B2GP-PLYP-D3(BJ) against ωB97M-V": {"on_each_member's_sign": {"agree": 3, "disagree": 0}, "on_each_pair's_order": {"agree": 2, "disagree": 0, "too_close_to_tell": 1}, "mean_difference": -0.117, "mean_absolute_difference_as_percent_of_the_mean_size": 1.2, "mean_absolute_difference_in_changes_between_members_as_percent_of_their_mean_size": 10.0}, "CCSD(T) against ωB97M-V": {"on_each_member's_sign": {"agree": 3, "disagree": 0}, "on_each_pair's_order": {"agree": 2, "disagree": 0, "too_close_to_tell": 1}, "mean_difference": 0.0133, "mean_absolute_difference_as_percent_of_the_mean_size": 0.1, "mean_absolute_difference_in_changes_between_members_as_percent_of_their_mean_size": 10.0}}}, {"quantity": "the threshold at 0 K of dissociative attachment, with the electron on what remains, in eV", "methods_and_checks": ["A threshold is the least energy that an electron has to bring for the parts at rest, with no barrier or resonance calculated, and a negative one means that the step gives out energy. Single points in PySCF, in a triple-zeta basis with diffuse functions (quadruple zeta for CCSD(T)), on ωB97X-D3(BJ) structures, with a shared spin–orbit shift and, unless the value is vertical, zero-point energy. A member may never have been made. Each ion has the lowest form that any start reached. Other isomers weren't searched for, and may lie lower. Thresholds of attachment aren't checked against measurements."], "members": [{"member": "e⁻ + SnMeBr → SnBr⁻ + CH3", "ωB97M-V": 0.97, "PBE0-D3(BJ)": 0.85, "r²SCAN-D4": 0.64, "B2GP-PLYP-D3(BJ)": 0.94, "CCSD(T)": 0.91}, {"member": "e⁻ + SnMe2Br → SnMeBr⁻ + CH3", "ωB97M-V": 0.13, "PBE0-D3(BJ)": 0.11, "r²SCAN-D4": -0.03, "B2GP-PLYP-D3(BJ)": 0.06, "CCSD(T)": 0.06}, {"member": "e⁻ + SnMe3Br → SnMe2Br⁻ + CH3", "ωB97M-V": 0.56, "PBE0-D3(BJ)": 0.56, "r²SCAN-D4": 0.35, "B2GP-PLYP-D3(BJ)": 0.48, "CCSD(T)": 0.52}], "agreement": {"margin": 0.05, "all methods": {"on_each_member's_sign": {"agree": 2, "disagree": 0, "too_close_to_tell": 1}, "on_each_pair's_order": {"agree": 3, "disagree": 0}}, "PBE0-D3(BJ) against ωB97M-V": {"on_each_member's_sign": {"agree": 3, "disagree": 0}, "on_each_pair's_order": {"agree": 3, "disagree": 0}, "mean_difference": -0.0467, "mean_absolute_difference_as_percent_of_the_mean_size": 8.4, "mean_absolute_difference_in_changes_between_members_as_percent_of_their_mean_size": 14.3}, "r²SCAN-D4 against ωB97M-V": {"on_each_member's_sign": {"agree": 2, "disagree": 0, "too_close_to_tell": 1}, "on_each_pair's_order": {"agree": 3, "disagree": 0}, "mean_difference": -0.233, "mean_absolute_difference_as_percent_of_the_mean_size": 42.2, "mean_absolute_difference_in_changes_between_members_as_percent_of_their_mean_size": 20.2}, "B2GP-PLYP-D3(BJ) against ωB97M-V": {"on_each_member's_sign": {"agree": 3, "disagree": 0}, "on_each_pair's_order": {"agree": 3, "disagree": 0}, "mean_difference": -0.06, "mean_absolute_difference_as_percent_of_the_mean_size": 10.8, "mean_absolute_difference_in_changes_between_members_as_percent_of_their_mean_size": 6.0}, "CCSD(T) against ωB97M-V": {"on_each_member's_sign": {"agree": 3, "disagree": 0}, "on_each_pair's_order": {"agree": 3, "disagree": 0}, "mean_difference": -0.0567, "mean_absolute_difference_as_percent_of_the_mean_size": 10.2, "mean_absolute_difference_in_changes_between_members_as_percent_of_their_mean_size": 3.6}}}]}